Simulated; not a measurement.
{"formula": "TiSe2", "space_group": "P-3m1", "property": "the elastic constants, and the bulk, shear and Young's moduli", "method": {"name": "small strains, starting from the crystal as relaxed in revPBE+D3", "program": "our DFT code", "run_in": "revPBE+D3", "as_run": ["Our DFT code strained the relaxed crystal, in revPBE+D3."], "in_general": "The cell is strained slightly along each independent direction, its atoms are relaxed, and the elastic constants are read from the stresses, in the ground state's own method and magnetic order. The moduli are Hill's means for a dense polycrystal at 0 K. They say how a perfect crystal gives at first, and nothing of when it yields or breaks. Our DFT code, VASP or ABINIT gives the forces and stresses, and our own scripts fit the constants to them. Outside our DFT code they also relax the atoms, and they correct VASP's stress for its cutoff."}, "notes": ["Our DFT code strained the relaxed crystal, in revPBE+D3."], "values": {"bulk_modulus_in_GPa": 53, "shear_modulus_in_GPa": 38, "Young's_modulus_in_GPa": 92}, "structure": {"cell": {"a": 3.453, "c": 5.727}, "sites": [["Ti", "1a", 0, 0, 0], ["Se", "2d", "1/3", "2/3", 0.2721]], "relaxed_in": "revPBE+D3", "starting_structure": "a measured one from the Crystallography Open Database"}, "notes_on_the_results": {"notes": ["Elastic constants in GPa (atoms relaxed under strains of about 2%, x along a and y in the plane of a and b): C₁₁ = 125, C₁₂ = 26.2, C₁₃ = 24.0, C₃₃ = 87.4, C₄₄ = 31.6, C₁₄ = −11.5.", "A polycrystal, by Hill's mean: bulk modulus 53.3 GPa, shear modulus 37.9 GPa, Young's modulus 91.9 GPa, Poisson's ratio 0.21."]}, "run_times": {"this_calculation": ["Our DFT code, revPBE+D3 relaxation in a fixed cell for the elastic constants, 4 runs (3 atoms, 5,733 k-points): from 21 s to 51 s (both of those: 4 steps) on 16 vCPUs, summing to 2.6 min."]}}